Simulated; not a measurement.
{"formula": "Ag2Cu2TiS4", "space_group": "I-42m", "property": "effective masses", "method": {"name": "r²SCAN without spin–orbit coupling or phonons, as the bare bands' conductivity masses, averaged over each edge's carriers at 300 K", "program": "The DFT code and BoltzTraP2 26.3.1", "known_error": "In our tests against HSE06 with spin–orbit coupling, r²SCAN's mean masses were 8% off for the electrons of 12 semiconductors and 13% off for the holes of nine, which were mostly too light."}, "notes": ["A carrier's mass is the harmonic mean over directions.", "The distance to the next band is the least at one k-point, among the states within 0.1 eV of the edge.", "Coordinates of k are in the reciprocal axes of the conventional cell.", "The remaining notes are on the crystal's structure and ground state.", "r²SCAN puts Cu's and Ag's filled d levels too high, so such a compound's gap is typically 0.6 to 1.1 eV too narrow, and can close."], "values": {"electron_mass_mₑ": 1.9, "electron_masses_by_direction_mₑ": {"in the ab plane": 1.9, "along c": 2.0}, "electron_density_of_states_mass_mₑ": 4.0, "effective_density_of_conduction_states_at_300_K_per_cm3": 2e+20, "conduction_bottom_at": "near k = (0.17, 0.17, 1)", "distance_to_the_next_conduction_band_eV": 0.0, "hole_mass_mₑ": 1.4, "hole_masses_by_direction_mₑ": {"in the ab plane": 1.8, "along c": 0.98}, "hole_density_of_states_mass_mₑ": 2.8, "effective_density_of_valence_states_at_300_K_per_cm3": 1.2e+20, "valence_top_at": "near k = (0.44, 0.44, 0)", "distance_to_the_next_valence_band_eV": 0.06}, "structure": {"cell": {"a": 5.528, "c": 11.691}, "sites": [["Ag", "4e", 0, 0, 0.2545], ["Cu", "4c", 0, 0.5, 0], ["Ti", "2a", 0, 0, 0], ["S", "8i", 0.2453, 0.2453, 0.107]], "relaxed_in": "r²SCAN", "starting_structure": "a calculated one, made by putting other elements into a structure from the Materials Project or the Crystallography Open Database and relaxing it with the learned potential PET-OMat"}, "ground_state": {"method": "r²SCAN", "program": "dft", "energy_above_hull_meV_per_atom": 0, "magnetic_order": "none"}, "run_times": {"this_property": ["r²SCAN single point with band energies, 3 runs (9 atoms, 75 k-points): from 15 s (bands at 2 k-points) to 23 s (bands at 38 k-points) on 4 vCPUs (AMD EPYC), summing to 57 s.", "r²SCAN single point with band energies, 4 runs (9 atoms, 75 k-points): from 20 s (bands at 246 k-points) to 21 s (bands at 320 k-points) on 16 vCPUs (AMD EPYC), summing to 82 s.", "BoltzTraP2, band interpolation and Boltzmann transport (9 atoms, 8 bands, 478 irreducible k-points): 15 s on 4 vCPUs (Intel Xeon).", "Together these used 27 vCPU-minutes."]}}